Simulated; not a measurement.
{"formula": "Dy3Se4", "space_group": "I-43d", "property": "Bader charges", "method": {"name": "r²SCAN, with Bader's analysis of the density", "program": "our DFT code", "known_error": "In our tests on ten compounds of lanthanides with 4f in the core, our DFT code's charge on the lanthanide was 0.03 to 0.08 e higher than VASP's, and no other element's differed by more."}, "notes": ["A Bader charge is not an oxidation state: in a salt it's usually smaller, and in an alloy it also counts how the atoms share the space.", "Our own script averages the atoms' charges, and gives any maximum of the density on a bond between two like atoms of a non-metal or metalloid to those atoms.", "Electrons between the atoms, as in an electride, count as an atom's unless the density has a maximum there.", "The remaining notes are on the crystal's structure and ground state.", "A real form can lie above another if it is made at high pressure or temperature. DFT can also misrank two forms, as r²SCAN puts rutile above anatase, and hcp Co above bcc.", "Dy is calculated as trivalent, with its 4f electrons held in the core, so their moment and levels are left out. Its PAW file is pslibrary's, regenerated with an added f projector that was set by agreement with VASP."], "structure": {"cell": {"a": 8.655}, "sites": [["Dy", "12a", 0.375, 0, 0.25], ["Se", "16c", 0.0705, 0.0705, 0.0705]], "relaxed_in": "r²SCAN", "starting_structure": "a calculated one from the Materials Project"}, "values": {"mean_charges_e": {"Dy": 1.79, "Se": -1.34}, "mean_basin_volumes_Å3": {"Dy": 16.4, "Se": 28.2}}, "ground_state": {"method": "r²SCAN", "program": "our DFT code", "energy_above_hull_meV_per_atom": 124, "magnetic_order_without_4f_moments": "none"}, "notes_on_the_results": {"notes": ["The remaining notes are on the crystal's structure and ground state.", "The crystal lies 124 meV per atom above another structure of this formula, one built by analogy with a form of Dy₃Se₂S₂, in space group C2/m."]}, "run_times": {"this_property": ["Our DFT code, r²SCAN single point with Bader charges (14 atoms, 7×7×7 k-mesh): 36 s on 4 vCPUs (AMD EPYC)."]}}